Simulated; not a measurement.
{"formula": "C4H4N4O", "space_group": "P2_1/c", "property": "relaxed structure and formation energy", "method": {"name": "r²SCAN+rVV10", "program": "dft", "known_error": "On molecular and organic crystals with hydrogen in our tests, none with a Hubbard U, it put 14 formation energies 0.1 eV per atom below their measured enthalpies, and made volumes 5% too small, on average. Its competing phases and elements may have used any of our builds. Put on one zero, their energies agreed within 0.13 meV per atom in nine of ten, but about one magnetic run in fifty ended in another state."}, "notes": ["A learned potential took the relaxation's first steps, and DFT finished it. No distortion of lower symmetry was looked for, except any that an order of spins or orbitals brings, so the crystal may be unstable against one.", "The hull is built from a list of measured and predicted phases of these elements, in the same method. Most of those were relaxed by a learned potential and then loosely by DFT, which in a few left the potential's cell as it was.", "The formation energy leaves out zero-point energy, which matters with so much hydrogen.", "The cohesive energy is relative to free atoms, and not to free molecules.", "An organic compound can lie far above the hull and still keep, since its bonds change only over high barriers.", "The groups are judged by their atoms' distances, and leave out bonds to metals.", "A label such as C1 counts that element's sites, in the structure's order.", "The formation energy is relative to graphite, H₂ molecules, O₂ molecules and N₂ molecules.", "Our list of phases has no other structure of this formula, so none was compared.", "In a crystal of molecules, the gap in r²SCAN+rVV10 was typically 35 to 45% narrower than by G₀W₀ in our tests."], "structure": {"cell": {"a": 6.265, "b": 8.694, "c": 10.675, "beta": 106.89}, "sites": [["C", "4e", 0.1175, 0.2111, 0.4065], ["C", "4e", 0.1294, 0.2054, 0.0268], ["C", "4e", 0.2868, 0.7216, 0.7133], ["C", "4e", 0.3336, 0.6935, 0.853], ["H", "4e", 0.1904, 0.2171, 0.8451], ["H", "4e", 0.2161, 0.1057, 0.4299], ["H", "4e", 0.2401, 0.6132, 0.6608], ["H", "4e", 0.4378, 0.7344, 0.1948], ["O", "4e", 0.3301, 0.0128, 0.7594], ["N", "4e", 0.1085, 0.667, 0.1642], ["N", "4e", 0.1416, 0.1364, 0.1208], ["N", "4e", 0.1427, 0.519, 0.1891], ["N", "4e", 0.3731, 0.6678, 0.9634]], "relaxed_in": "r²SCAN+rVV10", "before_relaxation": {"source": "a measured one from the Crystallography Open Database", "space_group": "P2_1/c", "cell": {"a": 6.562, "b": 8.976, "c": 11.008, "beta": 108.55}, "sites": [["C", "4e", 0.1039, 0.2207, 0.4033], ["C", "4e", 0.1201, 0.2008, 0.0244], ["C", "4e", 0.2889, 0.7197, 0.7167], ["C", "4e", 0.3391, 0.6976, 0.8549], ["H", "4e", 0.1543, 0.214, 0.8487], ["H", "4e", 0.1962, 0.1336, 0.4222], ["H", "4e", 0.2496, 0.6248, 0.6736], ["H", "4e", 0.4165, 0.7446, 0.1994], ["O", "4e", 0.3279, 0.0042, 0.7502], ["N", "4e", 0.1149, 0.6747, 0.1646], ["N", "4e", 0.1354, 0.1392, 0.117], ["N", "4e", 0.1447, 0.5297, 0.1837], ["N", "4e", 0.3787, 0.6773, 0.9617]]}}, "values": {"formation_energy_eV_per_atom": 0.145, "energy_above_hull_meV_per_atom": 506, "cohesive_energy_eV_per_atom": 4.64, "band_gap_eV": 3.25, "gap_is_direct": false, "least_direct_gap_eV": 3.29, "density_g_per_cm3": 1.48, "volume_Å3_per_atom": 10.7, "magnetic_order": "none", "covalent_groups_of_non_metals_per_formula_unit": {"C4H4N4O": 1}, "dimensions_of_bonding": 0, "is_polar": false, "nearest_neighbours_Å": {"C–H": 1.09, "C–N": 1.15, "O–N": 1.23, "N–N": 1.32}, "neighbours": {"C1 and C3": "2 H at 1.09 to 1.10 Å (108 to 109° apart), 1 N at 1.45 to 1.46 Å and 1 C at 1.45 to 1.46 Å (N–C–C 112 to 113°)", "C2 and C4": "1 N at 1.15 Å and 1 C at 1.45 to 1.46 Å (N–C–C 178°)", "H1, H2, H3 and H4": "1 C at 1.09 to 1.10 Å", "O": "1 N at 1.23 Å", "N1": "1 N at 1.32 Å and 2 C at 1.45 and 1.46 Å", "N2 and N4": "1 C at 1.15 Å", "N3": "1 O at 1.23 Å and 1 N at 1.32 Å (O–N–N 114°)"}, "lowest_mixture_of_other_formulas": [{"formula": "NH4CH2O2N", "space_group": "Ibam", "share_of_atoms": 0.423, "formation_energy_eV_per_atom": -0.731, "structure_is_from": "the Materials Project"}, {"formula": "C", "share_of_atoms": 0.231}, {"formula": "C3H6N6", "space_group": "P2_1/c", "share_of_atoms": 0.192, "formation_energy_eV_per_atom": -0.23}, {"formula": "N2", "space_group": "P4_2/mnm", "share_of_atoms": 0.154, "formation_energy_eV_per_atom": -0.047, "structure_is_from": "the Materials Project"}], "energy_above_that_mixture_meV_per_atom": 506}, "measured": ["Measured at an unlisted temperature: a = 6.562 Å, b = 8.976 Å, c = 11.008 Å and β = 108.55° (Zhang and Han, Acta Crystallographica E, 2010; COD 2226260). The relaxed volume is 9.5% smaller. In the measured cell, the relaxed fractional coordinates put every atom but H within 0.13 Å of its measured place, and every H within 0.29 Å. A measured place of H is often rough, above all where it was found with X-rays, which hardly see H and put it too near the atom that it is bonded to.", "Measured: volume 11.82 Å³/atom (293 K, diffraction)."], "notes_on_the_results": {"notes": ["Its volume ends 9% smaller than in the measured structure from which it began. The calculation leaves out thermal and zero-point expansion.", "The strongest bonds, judged by their lengths, form separate C₄H₄ON₄ groups, and the shortest contact between those is H–N at 2.26 Å. Between atoms other than H it is C–O at 2.96 Å.", "The relaxed crystal is itself among the listed phases, and the Materials Project or the COD lists a sample in its space group.", "No moments survive from a start with parallel spins.", "The band gap is indirect, from Γ to the zone-boundary point k = (0.5, 0, 0). The least direct gap lies at a point near k = (0.2, 0, 0.05). Here k is in the reciprocal axes of the conventional cell."]}, "run_times": {"relaxation_and_ground_state": ["The learned potential PET-MAD, first guess at the structure, which DFT may not use (52 atoms): 24 s on 4 vCPUs (AMD EPYC).", "r²SCAN+rVV10 single point (52 atoms, 16 k-points, spin-polarised): 8 s on 16 vCPUs (AMD EPYC).", "r²SCAN+rVV10 relaxation, 2 runs (52 atoms): 9 s (72 k-points, 2 steps) and 57 s (16 k-points, 16 steps) on 16 vCPUs.", "r²SCAN+rVV10 single point with band energies, 2 runs (52 atoms, 20 k-points): 9 s (bands at 25 k-points) and 14 s (bands at 69 k-points) on 16 vCPUs (AMD EPYC).", "Together these used 27 vCPU-minutes."]}}